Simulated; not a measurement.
{"formula": "Rb2UF8", "space_group": "Imm2", "property": "spin–orbit splittings at the band edges", "method": {"name": "r²SCAN with spin–orbit coupling", "program": "dft", "known_error": "In our tests on 11 semiconductors with no atom heavier than tellurium, r²SCAN's split-off energies were typically 5% under the measured ones (in Carrier and Wei, arXiv:cond-mat/0403409), while its gaps are usually too narrow, and its spin splittings have had only one test against measurement (Sakano et al., arXiv:1205.3005)."}, "notes": ["The bands, and so the gap, were made self-consistent with spin–orbit coupling, with no atom moved.", "Coordinates of k are in the reciprocal axes of the conventional cell.", "The remaining notes are on the crystal's structure and ground state.", "In our tests against measurement, r²SCAN bound uranium's fluorides and chlorides too strongly, by 0.06 to 0.24 eV per atom, and most at its highest valences.", "Where empty 5f levels set the gap, that in r²SCAN can be far narrower than a hybrid functional's, and we haven't tested it against measurement.", "With spin–orbit coupling a gap in r²SCAN is usually too narrow, so it needn't be nearer the real one than the gap without."], "structure": {"cell": {"a": 6.112, "b": 12.45, "c": 5.189}, "sites": [["Rb", "4d", 0, 0.3183, 0], ["U", "2a", 0, 0, 0.1304], ["F", "4c", 0.2733, 0, 0.3737], ["F", "4d", 0, 0.1489, 0.3479], ["F", "8e", 0.2088, 0.1031, 0.9168]], "relaxed_in": "r²SCAN", "starting_structure": "a calculated one from the Alexandria database"}, "values": {"r²SCAN_gap_without_the_coupling_eV": 3.25, "r²SCAN_gap_with_the_coupling_eV": 2.69, "valence_top_at": "near k = (0.08, 0.5, 0.5)", "conduction_bottom_at": "zone-boundary point k = (0.5, 0.5, 0.5)", "valence_spin_splitting_meV": 15, "valence_spin_splitting_coefficient_α_eV_Å": 0.09, "conduction_spin_splitting_meV": 10}, "ground_state": {"method": "r²SCAN", "program": "dft", "energy_above_hull_meV_per_atom": 0, "magnetic_order": "none"}, "notes_on_the_results": {"notes": ["Without the coupling, neither edge is a threefold level that lies clear of the other bands, so no split-off energy is given.", "Spins at the valence edge: the band's two branches lie 15 meV apart. The edge lies 0.086 Å⁻¹ from the zone-boundary point k = (0, 0.5, 0.5), where time reversal makes them meet, and 3.4 meV higher than the band there. Near that point they part by 2αk, with a linear coefficient α of 0.09 eV Å along [1 0 0] and next to nothing across it. The spins keep mostly to one axis, roughly along [0 0 1]. Their component along it makes up 100% of their squared length, with each direction of k weighted by its splitting squared. Rashba's pattern makes up 50% of the spins' squared length, with the same weights.", "Spins at the conduction edge: the band's two branches lie 10 meV apart, with their spins along [0 0 1]. The edge is a valley away from the k-points at which time reversal makes them meet, so it has no linear coefficient."]}, "run_times": {"this_property": ["r²SCAN+SOC single point with band energies (11 atoms, 48 k-points, with a search for the band edges over many further k-points): 28 s on 16 vCPUs (AMD EPYC)."]}}